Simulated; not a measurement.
{"formula": "KNaHfCl6", "space_group": "P-31c", "property": "Bader charges", "method": {"name": "r²SCAN+rVV10, with Bader's analysis of the density", "program": "our DFT code", "known_error": "In our tests on over 100 crystals, our DFT code's and VASP's mean charges of an element differed by 0.01 e in the median, and by about 0.3 e at most, in perchlorates, where our DFT code's match a calculation with all the electrons."}, "notes": ["A Bader charge is not an oxidation state: in a salt it's usually smaller, and in an alloy it also counts how the atoms share the space.", "Our own script averages the atoms' charges, and gives any maximum of the density on a bond between two like atoms of a non-metal or metalloid to those atoms.", "The values leave out spin–orbit coupling.", "The remaining notes are on the crystal's structure and ground state.", "The gap of a halide in r²SCAN+rVV10 is typically 25 to 35% too narrow, by our tests."], "structure": {"cell": {"a": 6.873, "c": 12.675}, "sites": [["K", "2b", 0, 0, 0], ["Na", "2c", "1/3", "2/3", 0.25], ["Hf", "2d", "2/3", "1/3", 0.25], ["Cl", "12i", 0.0334, 0.385, 0.6376]], "relaxed_in": "r²SCAN+rVV10", "starting_structure": "a calculated one from the Alexandria database"}, "values": {"mean_charges_e": {"K": 0.88, "Na": 0.88, "Hf": 2.52, "Cl": -0.71}, "mean_basin_volumes_Å3": {"K": 21.6, "Na": 9.1, "Hf": 11.4, "Cl": 35.1}}, "ground_state": {"method": "r²SCAN+rVV10", "program": "our DFT code", "energy_above_hull_meV_per_atom": 21, "magnetic_order": "none"}, "notes_on_the_results": {"notes": ["The basins leave out 2% of the cell, where the density is under 0.001 electrons per bohr³."]}, "run_times": {"this_property": ["Our DFT code, r²SCAN+rVV10 single point with Bader charges (18 atoms, 75 k-points): 30 s on 4 vCPUs (AMD EPYC)."]}}